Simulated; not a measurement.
{"property": "charge levels of a point defect", "host": "silicon", "formula": "Si", "space_group": "Fd-3m", "defect": "P on a site of Si", "symbol": "P_Si", "method": "The defects' values and the gaps are calculated by DFT, and not measured. The main ones are the hybrid HSE06's, with r²SCAN's beside them where those were obtained. The program is the DFT code, a plane-wave PAW code, at 420 eV, with one mean-value k-point in each supercell. In every functional the cell is held at r²SCAN's lattice, and the host's sites and the distances between them are r²SCAN's. At each charge r²SCAN relaxed many starts in the small cell (sites, bonds made or broken, spins and random moves), and the best of those in the main cell. HSE06 then relaxed the best few at the charges that might be stable, with further starts where a carrier might settle on one atom. In the main cell the lowest states' energies add r²SCAN's change from that k-point to a 2×2×2 mesh. Charged cells have Kumagai and Oba's correction (Phys. Rev. B 89, 195205), by our own code, with the static permittivity. Band edges are the perfect crystal's in the same functional, a hybrid's from a coarse mesh plus r²SCAN's change to a fine one, and they aren't shifted to the measured gap. As a check of the size, r²SCAN's lowest structures were relaxed again in the large cell. There is no spin–orbit coupling, dispersion term or vibrational energy. Each run's spin is collinear and fixed. Open shells with no net spin were tried only on dangling bonds in a covalent crystal, or where some moments had turned over by themselves. Holes on separate anions were mostly tried only with parallel spins, so their net spin is undecided.", "known_error": "Against 60 measured levels of pairs, most of them in Si and none a deep one in an oxide, this method's HSE06 missed by 0.09 eV on average and by at most 0.42, so close levels or spins may be in the wrong order, and 14 of the 60 came out metastable or at or beyond a band's edge. Against 18 measured binding energies HSE06 missed by 0.21 eV on average and by at most 0.74, nearly always binding too strongly. Other functionals' values weren't checked against measurements. Levels in wide-gap oxides and nitrides are probably less sure, since they move with the share of exact exchange. The large cell moved about 95% of r²SCAN's levels and bindings by 0.09 eV or less, though it tends to move a layered host's further. Searching 61 defects again, with three times the random moves, found a lower state in HSE06 for 5 of them, by 0.2 to 0.5 eV, and at 7 of 183 stable charges.", "definitions": "Each charge has the lowest sites, shape and spin that were found for it, so a level may join states on unlike sites. Levels are thermodynamic. Stable charges, structures and unlabelled values are HSE06's. A level at or just beyond an edge is of a localised state, and may lie inside the real gap, above all where HSE06's is too narrow. Another functional's values are for the same charges, from its own valence band, and may lie outside its own gap. They're left out where no such state was obtained in it, or its lowest isn't counted. A state isn't counted if a carrier has over 30% of its weight spread on the far half of the atoms, so shallow, hydrogen-like levels are missing, and such a donor or acceptor shows as charged across the gap. Nor is one in which the host breaks down at an extreme charge, by joining its anions with more holes than the parts bring or by further atoms leaving their sites, though most that have a milder charge's shape do count, as do most pairs with v_O at +2. Such states weren't searched in full. A state's energy is its cell's less the perfect cell's, with its electrons exchanged at the valence band's top and no reservoir for its atoms. Its nearest atoms are in Å from its middle. An atom's moment is the spin in its share of the cell, which can be a neighbour's dangling bond's. A small v is a vacancy.", "notes_with_values_in_HSE06_unless_they_name_another_method": [], "band_gap_eV": {"HSE06": 1.14, "r2SCAN": 0.77}, "stable_charges_in_HSE06": [1], "charge_transition_levels": [], "states": [{"method": "HSE06, with r²SCAN's change to the finer mesh in its energy", "charge": 1, "stable_for_fermi_levels_eV": [0.0, 1.14], "net_spin_μB": 0, "structure": "One P lies on a 4-fold site of Si, with 4 Si at 2.34 Å.", "energy_eV": {"HSE06": -120.494}, "of_which_Kumagai_Oba_correction_eV": 0.107, "nearest_atoms": ["P 0.00 0.00 0.00", "Si 1.35 1.36 1.35", "Si -1.35 1.35 -1.36", "Si -1.35 -1.36 1.35", "Si 1.35 -1.35 -1.36"]}], "search": {"charges_tried": [-3, -2, -1, 0, 1, 2, 3], "r2SCAN_relaxations_in_the_small_cell": 271, "r2SCAN_relaxations_in_the_main_cell": 7, "HSE06_relaxations": 3}, "host_crystal": {"lattice": "relaxed in r²SCAN", "primitive_cell_Å": ["0.0000 2.7221 -2.7221", "-2.7221 -2.7221 0.0000", "0.0000 2.7221 2.7221"], "atoms_Å": ["Si -2.0415 0.6805 -2.0416", "Si -0.6805 2.0416 2.0416"], "static_permittivity_in_r2SCAN_xx_yy_zz": [11.7, 11.7, 11.7], "supercells": {"small": {"atoms": 64, "nearest_image_Å": 10.9}, "main": {"atoms": 216, "nearest_image_Å": 16.3, "matrix": [[-3, -6, -3], [-3, 0, 3], [-3, 0, -3]], "k_point": [0.23, -0.23, -0.25]}, "large": {"atoms": 512, "nearest_image_Å": 21.8}}}, "run_times": ["search of many r²SCAN relaxations, four at a time, in the small cell, 7 runs (64 atoms): 220 to 822 s each on 16 vCPUs (AMD EPYC).", "r²SCAN relaxation, in the main cell, 8 runs: 70 to 175 s each on 8 vCPUs (AMD EPYC).", "HSE06 band edges, in the primitive cell (2 atoms): 7 s on 32 vCPUs (AMD EPYC).", "r²SCAN band edges, in the primitive cell, 2 runs (2 atoms): 6 to 14 s each on 32 vCPUs (AMD EPYC).", "HSE06 relaxation, in the main cell, 4 runs: 7 to 15 s each on one H100.", "r²SCAN single point, in the main cell on 2×2×2 k-points, 7 runs: 87 to 237 s each on 16 vCPUs (AMD EPYC).", "r²SCAN single point, in the main cell, 3 runs: 58 to 158 s each on 8 vCPUs (AMD EPYC).", "r²SCAN relaxation, in the large cell: 113 s on 32 vCPUs (AMD EPYC).", "r²SCAN relaxation, in the large cell, 3 runs: 8 to 14 s each on one H100."]}